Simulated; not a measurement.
{"property": "hyperfine couplings of a paramagnetic defect, as ESR and ENDOR would see them", "host": "4H-SiC", "formula": "SiC", "defect": "Sc on a site of Si next to Si on a site of C", "symbol": "Sc_Si–Si_C", "charge": 0, "spin_S": "1/2", "lies_on": "the quasi-cubic site of C and the quasi-cubic site of Si", "method": "Every coupling is calculated by DFT, and not measured, in the plane-wave PAW program VASP 6.6.1 (a patched build), with the tensors as in Szász, Hornos, Marsman and Gali (Phys. Rev. B 88, 075202). Each is under its method's name: the screened hybrid HSE06; DD-PBE0, an unscreened hybrid with a share of 1/ε∞ = 0.151 of exact exchange (with ε∞ from r²SCAN in our DFT code); the meta-GGA r²SCAN; or the GGA PBEsol. With less exact exchange a trapped carrier tends to spread further. The cell has 160 sites, on r²SCAN's lattice from our DFT code, with the Γ point alone, a cutoff of 400 eV and the PAW files C, Sc_sv and Si_GW. The starting structure and the spin came from an earlier search over sites, shapes and spins, in r²SCAN and HSE06 in our DFT code. HSE06 relaxed it at that spin, aiming at forces under 0.05 eV/Å. Each method was then made self-consistent at that one structure and spin, from HSE06's orbitals. To show the one k-point's error, which is probably smaller in the hybrids, PBEsol was also run on a 2×2×2 Monkhorst–Pack mesh. The contact term includes VASP's perturbative term for the core's polarisation at C and Sc, which VASP finds with a GGA's potential in every method. It leaves out the frozen core's polarisation at Si. The calculation is scalar-relativistic, with no spin–orbit coupling, and so has no g shift and no orbital term. It has no vibrations either. Nuclear spins, moments and abundances are from EasySpin's table, after Stone (IAEA INDC(NDS)-0658 and 0650).", "lab_check": "For nuclei other than transition-metal guests' own, the method passed its check against 73 measured couplings of 45 centres: HSE06's median error in a coupling's size was 7%, with 65 within 30%. DD-PBE0's was 7%, r²SCAN's 10% and PBEsol's 19%. HSE06's median error in 16 measured quadrupole couplings' sizes was 8%, and 58 of 71 centres had the point group of their source's model. Signs weren't checked, and many of the measured values were read from abstracts or from others' tables. Another 8 measured centres have no finished calculation.", "known_error": "In tests in HSE06 on a few centres, the largest coupling of the atom with the most spin changed by up to 7% in a cell twice as large (5 centres, in SiC, AlN, Si₃N₄ and HfO₂), by up to 3% with a higher cutoff and finer grids (9 centres), and by under 1% when relaxed further (10). In the first two of those tests, weaker couplings changed by up to 11% and 6%. All of those were at the Γ point. For five more centres in smaller cells of InGaZnO₄, In₂O₃ and ZnO, three of them at a mean-value point, the higher cutoff and finer grids changed none by over 4%. In narrower gaps the spin reaches further, and the errors are larger: for Se⁺ in Si, in PBEsol, 512 sites on a mesh changed the nearest Si's coupling by about 20%, and a weaker one by over a factor of two. Each PAW file was tested on a few small radicals or free ions, against all-electron X2C in PySCF in the same functional, with the coupling's operator by our own code. Each isotope below has VASP's error in a for the worst test with s-like spin, and for the worst with pure p or d spin, whose a comes from polarisation alone, where there was such a test. Those errors are percentages of the all-electron HSE06 value, and a positive one lies on the side away from zero. With p or d spin, much of r²SCAN's and PBEsol's difference from HSE06 in a is this error in the core's treatment, so b and the atoms' spins compare the functionals more fairly. The field gradients weren't tested in that way. Quadrupole couplings of B, Zn, Ga, Ge and In may be somewhat off. Searching 61 defects again, with three times the random moves, found a lower state at 7 of their 183 stable charges (4%).", "definitions": "Couplings are for H = S·A·I, with the state's whole spin S, and include the sign of the isotope's magnetic moment. The isotropic part a is the contact term. The axial part b is half of the dipolar principal value of largest size, so an axial tensor has a + 2b along its axis and a − b across it. At g = 2, 28.0 MHz splits a line by 1 mT. Vzz is the electric field gradient's principal value of largest size, and η is |Vxx − Vyy|/|Vzz|. In the methods other than HSE06, b and Vzz are from the principal values whose axes lie nearest to HSE06's. An atom's spin is the net spin, in electrons, of all the space that is nearer to it than to any other atom, so a vacancy's is shared among its neighbours. The parts by angular momentum are those within its PAW sphere, which misses much of a diffuse orbital and can take in some of a neighbour's. Places are in Å from the defect's middle. They and the axes are in the Cartesian frame of the primitive cell below. A small v is a vacancy.", "structure_in_HSE06": {"in_words": "One Si lies on a 4-fold site of C, with 3 Si at 2.17 to 2.18 Å and 1 Sc at 2.53 Å. One Sc lies 0.75 Å from a 4-fold site of Si, with 4 C at 2.07 to 2.28 Å and 4 Si at 2.53 to 2.63 Å. Those two atoms are 2.53 Å apart.", "atoms_as_element_x_y_z_spin": ["Si 0.00 0.00 1.26 0.47", "Sc 0.00 0.00 -1.26 0.17", "C -0.01 -2.07 -1.20 0.03", "C -1.79 1.03 -1.20 0.03", "C 1.81 1.04 -1.20 0.03", "Si 0.00 2.03 2.04 0.02", "Si 1.76 -1.01 2.04 0.02", "Si -1.76 -1.02 2.04 0.02", "C 0.00 0.00 -3.55 0.01", "Si 0.00 -1.92 -3.06 0.01", "Si -1.67 0.96 -3.06 0.01", "Si 1.67 0.96 -3.06 0.01"]}, "spin_on_all_atoms_by_element": {"HSE06": {"C": 0.23, "Sc": 0.17, "Si": 0.6}, "DD-PBE0": {"C": 0.25, "Sc": 0.16, "Si": 0.59}, "r²SCAN": {"C": 0.25, "Sc": 0.17, "Si": 0.58}, "PBEsol": {"C": 0.3, "Sc": 0.15, "Si": 0.55}, "PBEsol on the mesh": {"C": 0.29, "Sc": 0.16, "Si": 0.56}}, "isotopes": {"²⁹Si": {"I": "1/2", "γ/2π_MHz/T": -8.465, "natural_abundance_percent": 4.6832, "tests_on_radicals": {"with s-like spin": {"all_electron_a_in_HSE06_MHz": -416, "VASP's_error_percent": {"HSE06": 1, "r²SCAN": -5, "PBEsol": 2}}, "with pure p spin": {"all_electron_a_in_HSE06_MHz": -145, "VASP's_error_percent": {"HSE06": 3, "r²SCAN": -15, "PBEsol": 8}}, "VASP's_error_in_b_in_HSE06_percent": -1}}, "⁴⁵Sc": {"I": "7/2", "γ/2π_MHz/T": 10.359, "Q_barn": -0.22, "natural_abundance_percent": 100.0, "tests_on_radicals": {"with pure d spin": {"all_electron_a_in_HSE06_MHz": -230, "VASP's_error_percent": {"HSE06": 3, "r²SCAN": -24, "PBEsol": 4}}, "with s-like spin": {"all_electron_a_in_HSE06_MHz": 1569, "VASP's_error_percent": {"HSE06": -4, "r²SCAN": 1, "PBEsol": -4}}, "VASP's_error_in_b_in_HSE06_percent": 13}}, "¹³C": {"I": "1/2", "γ/2π_MHz/T": 10.708, "natural_abundance_percent": 1.07, "tests_on_radicals": {"with s-like spin": {"all_electron_a_in_HSE06_MHz": 288, "VASP's_error_percent": {"HSE06": 1, "r²SCAN": 9, "PBEsol": 5}}, "with pure p spin": {"all_electron_a_in_HSE06_MHz": 83.2, "VASP's_error_percent": {"HSE06": 5, "r²SCAN": 40, "PBEsol": 19}}, "VASP's_error_in_b_in_HSE06_percent": 3}}}, "about_the_shells": "No symmetry was imposed on the runs. The approximate point group has those of the crystal's operations that keep the nearby atoms within 0.07 Å (0.2 Å in a flexible network, if its bonds match), and the main spins and their couplings within 15%, in HSE06 or on a mesh if one was run. Spins and tensors are averaged over it, since the supercell and its k-point often have less symmetry than the defect. Where they split like nuclei by more than that, the group found is too low. A shell is the nuclei of one element that lie about as far from the defect's middle and whose principal values match within about 5% of the largest, by symmetry or by chance. Its values are their mean, and its place, neighbours and axis are those of one of them. Only the defect's own atoms, those with the most spin and the most strongly coupled are given, and none that lies nearly as close to the defect's image in the next cell. The values are for one frozen structure, whose spin can be gathered on fewer atoms than ESR finds. A real centre that hops or tunnels between like distortions shows their average, and one on another of the host's sites may differ.", "approximate_point_group": "C3v", "shells": [{"nucleus": "²⁹Si", "count": 1, "role": "the defect's own and the one with the most spin in HSE06", "place_Å": "0.00 0.00 1.26", "neighbours": "3 Si at 2.17 to 2.18 Å and 1 Sc at 2.53 Å", "spin_on_each_atom": {"HSE06": 0.472, "DD-PBE0": 0.453, "r²SCAN": 0.462, "PBEsol": 0.396, "PBEsol on the mesh": 0.407}, "spin_in_its_sphere_in_HSE06": {"s": 0.019, "p": 0.205, "d": 0.002}, "isotropic_a_MHz": {"HSE06": -133, "DD-PBE0": -123, "r²SCAN": -149, "PBEsol": -118, "PBEsol on the mesh": -122}, "axial_b_MHz": {"HSE06": -66.5, "DD-PBE0": -64.0, "r²SCAN": -65.3, "PBEsol": -56.1, "PBEsol on the mesh": -57.7}, "principal_values_in_HSE06_MHz": [-266, -66.8, -66.8], "axis_of_b_in_HSE06": "0.00 0.00 1.00"}, {"nucleus": "⁴⁵Sc", "count": 1, "role": "the defect's own", "place_Å": "0.00 0.00 -1.26", "from_the_nearest_atom_with_the_most_spin_Å": 2.53, "neighbours": "4 C at 2.07 to 2.28 Å and 4 Si at 2.53 to 2.63 Å", "spin_on_each_atom": {"HSE06": 0.169, "DD-PBE0": 0.164, "r²SCAN": 0.168, "PBEsol": 0.149, "PBEsol on the mesh": 0.156}, "spin_in_its_sphere_in_HSE06": {"s": 0.004, "p": 0.026, "d": 0.128}, "isotropic_a_MHz": {"HSE06": 36.9, "r²SCAN": 68.6}, "core's_part_of_a_in_HSE06_MHz": -19.3, "axial_b_MHz": {"HSE06": 27.6, "DD-PBE0": 26.8, "r²SCAN": 27.9, "PBEsol": 23.7, "PBEsol on the mesh": 24.4}, "principal_values_in_HSE06_MHz": [92.1, 9.24, 9.24], "axis_of_b_in_HSE06": "0.00 0.00 1.00", "quadrupole_coupling_eQVzz/h_MHz": {"HSE06": -29.2, "DD-PBE0": -28.5, "r²SCAN": -27.9, "PBEsol": -26.9, "PBEsol on the mesh": -28.1}, "η_in_HSE06": 0.0}, {"nucleus": "²⁹Si", "count": 1, "place_Å": "0.00 0.00 4.48", "from_the_nearest_atom_with_the_most_spin_Å": 3.22, "neighbours": "4 C at 1.90 Å", "spin_on_each_atom": {"HSE06": 0.004, "DD-PBE0": 0.004, "r²SCAN": 0.003, "PBEsol": 0.004, "PBEsol on the mesh": 0.004}, "spin_in_its_sphere_in_HSE06": {"s": 0.003, "p": -0.001}, "isotropic_a_MHz": {"HSE06": -25.9, "DD-PBE0": -26.0, "r²SCAN": -25.8, "PBEsol": -25.2, "PBEsol on the mesh": -25.4}, "axial_b_MHz": {"HSE06": -0.37, "DD-PBE0": -0.36, "r²SCAN": -0.31, "PBEsol": -0.36, "PBEsol on the mesh": -0.38}, "principal_values_in_HSE06_MHz": [-26.7, -25.6, -25.6], "axis_of_b_in_HSE06": "0.00 0.00 1.00"}, {"nucleus": "¹³C", "count": 3, "place_Å": "0.00 1.81 3.92", "from_the_nearest_atom_with_the_most_spin_Å": 3.22, "neighbours": "4 Si at 1.87 to 1.90 Å", "spin_on_each_atom": {"HSE06": 0.033, "DD-PBE0": 0.033, "r²SCAN": 0.034, "PBEsol": 0.034, "PBEsol on the mesh": 0.034}, "spin_in_its_sphere_in_HSE06": {"s": 0.002, "p": 0.018}, "isotropic_a_MHz": {"HSE06": 12.5, "DD-PBE0": 11.7, "r²SCAN": 14.8, "PBEsol": 10.2, "PBEsol on the mesh": 10.6}, "core's_part_of_a_in_HSE06_MHz": -3.45, "axial_b_MHz": {"HSE06": 3.41, "DD-PBE0": 3.47, "r²SCAN": 3.68, "PBEsol": 3.48, "PBEsol on the mesh": 3.47}, "principal_values_in_HSE06_MHz": [19.4, 9.32, 8.96], "axis_of_b_in_HSE06": "0.00 0.34 0.94"}, {"nucleus": "¹³C", "count": 3, "place_Å": "-0.01 -2.07 -1.20", "from_the_nearest_atom_with_the_most_spin_Å": 3.22, "neighbours": "3 Si at 1.82 to 1.86 Å and 1 Sc at 2.07 Å", "spin_on_each_atom": {"HSE06": 0.029, "DD-PBE0": 0.031, "r²SCAN": 0.029, "PBEsol": 0.035, "PBEsol on the mesh": 0.037}, "spin_in_its_sphere_in_HSE06": {"s": 0.001, "p": 0.014}, "isotropic_a_MHz": {"HSE06": 7.41, "DD-PBE0": 6.84, "r²SCAN": 9.32, "PBEsol": 5.84, "PBEsol on the mesh": 6.2}, "core's_part_of_a_in_HSE06_MHz": -2.85, "axial_b_MHz": {"HSE06": 3.15, "DD-PBE0": 3.27, "r²SCAN": 3.26, "PBEsol": 3.47, "PBEsol on the mesh": 3.7}, "principal_values_in_HSE06_MHz": [13.7, 4.44, 4.08], "axis_of_b_in_HSE06": "0.00 0.60 0.80"}, {"nucleus": "²⁹Si", "count": 1, "place_Å": "0.00 0.00 -5.51", "from_the_nearest_atom_with_the_most_spin_Å": 6.77, "neighbours": "4 C at 1.88 to 1.96 Å", "spin_on_each_atom": {"HSE06": 0.006, "DD-PBE0": 0.006, "r²SCAN": 0.007, "PBEsol": 0.007, "PBEsol on the mesh": 0.007}, "spin_in_its_sphere_in_HSE06": {"s": 0.001, "p": 0.003, "d": 0.001}, "isotropic_a_MHz": {"HSE06": -10.8, "DD-PBE0": -11.2, "r²SCAN": -12.3, "PBEsol": -11.6, "PBEsol on the mesh": -12.2}, "axial_b_MHz": {"HSE06": -1.28, "DD-PBE0": -1.35, "r²SCAN": -1.43, "PBEsol": -1.42, "PBEsol on the mesh": -1.39}, "principal_values_in_HSE06_MHz": [-13.4, -9.57, -9.57], "axis_of_b_in_HSE06": "0.00 0.00 1.00"}, {"nucleus": "¹³C", "count": 1, "place_Å": "0.00 0.00 -3.55", "from_the_nearest_atom_with_the_most_spin_Å": 4.81, "neighbours": "4 Si at 1.96 to 1.99 Å and 1 Sc at 2.28 Å", "spin_on_each_atom": {"HSE06": 0.009, "DD-PBE0": 0.011, "r²SCAN": 0.011, "PBEsol": 0.014, "PBEsol on the mesh": 0.013}, "spin_in_its_sphere_in_HSE06": {"p": 0.004}, "isotropic_a_MHz": {"HSE06": -0.27, "DD-PBE0": -0.31, "r²SCAN": 1.12, "PBEsol": -0.46, "PBEsol on the mesh": 0.15}, "core's_part_of_a_in_HSE06_MHz": -0.98, "axial_b_MHz": {"HSE06": 1.43, "DD-PBE0": 1.55, "r²SCAN": 1.6, "PBEsol": 1.79, "PBEsol on the mesh": 1.71}, "principal_values_in_HSE06_MHz": [2.58, -1.69, -1.69], "axis_of_b_in_HSE06": "0.00 0.00 1.00"}, {"nucleus": "¹³C", "count": 6, "place_Å": "3.18 0.01 1.38", "from_the_nearest_atom_with_the_most_spin_Å": 3.18, "neighbours": "4 Si at 1.86 to 1.89 Å", "spin_on_each_atom": {"HSE06": -0.001, "DD-PBE0": -0.001, "r²SCAN": -0.001, "PBEsol": 0.001, "PBEsol on the mesh": 0.0}, "isotropic_a_MHz": {"HSE06": -1.34, "DD-PBE0": -1.2, "r²SCAN": -1.48, "PBEsol": -0.94, "PBEsol on the mesh": -0.9}, "core's_part_of_a_in_HSE06_MHz": 0.04, "axial_b_MHz": {"HSE06": -0.19, "DD-PBE0": -0.2, "r²SCAN": -0.2, "PBEsol": -0.24, "PBEsol on the mesh": -0.18}, "principal_values_in_HSE06_MHz": [-1.72, -1.29, -1.0], "axis_of_b_in_HSE06": "-0.04 0.77 0.64"}], "agreement_between_methods": {"about": "Each is against HSE06. The overlap is 1 − Σ|s − s′|/Σ(|s| + |s′|) over all atoms, and is 1 where their spins are the same. The counts and the mean are over the shells above that have a principal value of 5 MHz or more in HSE06, and the mean is of the changes' sizes, in the principal value whose axis lies nearest to that of HSE06's largest.", "DD-PBE0": {"overlap_of_the_atoms'_spins": 0.98, "shells_with_the_same_sign_of_a": "6 of 6", "same_strongest_shell": true, "mean_change_in_the_largest_principal_value_percent": 4}, "r²SCAN": {"overlap_of_the_atoms'_spins": 0.98, "shells_with_the_same_sign_of_a": "6 of 6", "same_strongest_shell": true, "mean_change_in_the_largest_principal_value_percent": 14}, "PBEsol": {"overlap_of_the_atoms'_spins": 0.91, "shells_with_the_same_sign_of_a": "6 of 6", "same_strongest_shell": true, "mean_change_in_the_largest_principal_value_percent": 12}}, "host_crystal": {"space_group": "P6_3mc", "primitive_cell_Å": ["3.0779 0.0000 0.0000", "-1.5390 2.6655 0.0000", "0.0000 0.0000 10.0772"], "supercell_matrix": [[0, 4, 0], [2, -1, -1], [-5, -2, 0]], "nearest_image_Å": 12.3}, "run_times": ["a rough start in PBEsol or PBEsol+U, an HSE06 relaxation, and the couplings in HSE06 and then in the three other methods, and in PBEsol on a mesh, in VASP (160 atoms): 2,774 s on 16 vCPUs (AMD EPYC)."]}